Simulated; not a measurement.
{"formula": "HgZnSe2", "space_group": "Pna2_1", "property": "point defect", "of": {"defect": "Se on Hg's site"}, "method": {"name": "r²SCAN+rVV10 supercell at one k-point, searched from several starting structures in PBEsol, corrected for its size, and set against HSE06's band edges", "program": "VASP 6.6.1, with our DFT code for the band edges and the permittivity, and pydefect 0.10.1 for the correction", "known_error": "This sort of defect wasn't checked systematically, but donors' levels deeper than 0.1 eV were 0.4 eV from measured ones on average, and anion vacancies' 0.6 eV; formation energies were 0.5 eV off for Schottky and Frenkel pairs, nearly all in halides, and a like calculation of neutral oxygen vacancies was 0.8 eV off."}, "notes": ["Charges from +4 to −2 were calculated, in a supercell of 48 atoms whose images lie 9.9 Å apart. There, at one mean-value k-point, away from Γ, VASP relaxed 27 defect structures with PBEsol, and then, with r²SCAN+rVV10, the best at each charge that the defect held. A relaxation stops, often at its first step in the second functional, once it is predicted to gain under 4 meV more in the first or 8 meV in the second, and that gain is counted. One that runs out of steps may have up to 50 meV left. The size correction (after Kumagai and Oba) uses a static permittivity of 13.9 to 15.2 by axis.", "The remaining notes are on the crystal's structure and ground state.", "Without spin–orbit coupling, a narrow gap in r²SCAN+rVV10 of a compound of Sb, Te, Hg or Tl can be too wide as well as too narrow."], "caution": "Some of these results are doubtful; see the notes after them.", "structure": {"cell": {"a": 7.162, "b": 8.323, "c": 6.83}, "sites": [["Hg", "4a", 0.0875, 0.1241, 0], ["Zn", "4a", 0.0788, 0.6255, 0.0027], ["Se", "4a", 0.0678, 0.6113, 0.6452], ["Se", "4a", 0.0963, 0.1387, 0.6113]], "relaxed_in": "r²SCAN+rVV10", "starting_structure": "a calculated one from the Alexandria database"}, "values": {"host_band_gap_eV": 1.07, "stable_charges": [2, 1, 0], "transition_levels": [{"charges": "+2/+1", "above_valence_band_eV": 0.08, "below_conduction_band_eV": 0.99}, {"charges": "+1/0", "above_valence_band_eV": 0.22, "below_conduction_band_eV": 0.85}], "formation_energy_with_fermi_level_at_valence_band_top_eV": {"+2": 0.99, "+1": 1.08, "0": 1.3, "-1": 2.67, "-2": 3.82}, "formation_energy_with_fermi_level_in_mid_gap_eV": 1.3, "growth_for_these_energies": {"favours_the_defect": "most", "chemical_potentials_from_elements_at_0_K_eV": {"Se": 0.0, "Hg": -0.51}, "in_equilibrium_with": ["the phases into which the crystal would decompose, in its place", "elemental Se", "solid HgSe from the Materials Project"]}, "opposite_growth": {"chemical_potentials_from_elements_at_0_K_eV": {"Se": -0.51, "Hg": 0.0}, "in_equilibrium_with": ["the phases into which the crystal would decompose, in its place", "elemental Hg", "solid HgSe from the Materials Project"], "adds_to_formation_energy_eV": 1.01}, "unpaired_electrons": {"+2": 0, "+1": 1, "0": 0}, "capture_of_a_carrier": {"charge_before": 1, "captures": "electron", "zero_phonon_line_eV": 0.85, "relaxation_energy_eV": 0.44, "mean_phonon_energy_meV": 18, "huang_rhys_factor": 24.0, "classical_barrier_to_nonradiative_capture_eV": 0.1, "emission_peak_if_radiative_eV": 0.41, "emission_width_at_300_K_eV": 0.36}}, "ground_state": {"method": "r²SCAN+rVV10", "program": "our DFT code", "energy_above_hull_meV_per_atom": 20, "magnetic_order": "none"}, "notes_on_the_results": {"notes": ["Aligned by the mean electrostatic potential, HSE06's valence-band top lies 0.28 eV below r²SCAN+rVV10's, and its conduction-band bottom 0.28 eV above r²SCAN+rVV10's, whose gap is 0.51 eV with the supercell's settings. These values leave out spin–orbit coupling, which narrows the ground state's gap by 0.10 eV. Unless it is said below, a deep level stays put while those edges move, so its depth changes by that edge's shift.", "No negative state was found to be stable in the gap (though the crossing (0/−1) lies only 0.31 eV inside the conduction band).", "At a charge of +2, it has 4 Se at 2.48 to 2.70 Å, where Hg had 4 Se at 2.66 Å. At a charge of +1, with one unpaired electron and 65% of the atoms' spin on two Se, it has 3 Se at 2.53 to 2.61 Å, where Hg had 4 Se at 2.66 Å (of which 1 Se is now 3.13 Å away), and lies 0.5 Å off the site. At a charge of 0, it has 3 Se at 2.55 to 2.60 Å, where Hg had 4 Se at 2.66 Å (of which 1 Se is now 3.38 Å away), and lies 0.8 Å off the site.", "At a charge of −2 it or the atoms near it can rearrange, but the best such structure that was found misses being stable by 0.39 eV where it comes nearest: it has 2 Se at 2.40 to 2.89 Å and 1 Zn at 2.42 Å, where Hg had 4 Se at 2.66 Å (of which 2 Se are now 3.39 to 3.45 Å away), and lies 1.5 Å off the site, and one Se atom has moved 0.8 Å away from the defect's site.", "These energies put the crystal 20 meV per atom above its competing phases of other formulas, which is within the functional's error, so it is taken as level with them, which narrows the chemical potentials' range or fixes them.", "At a charge of +1 the defect can capture an electron from the conduction-band bottom, which frees 0.85 eV. The atoms then move, by 5.3 amu^½ Å in mass-weighted distance, and give 0.44 eV to phonons, so the emission peaks at 0.41 eV. Of that relaxation, 0.08 eV is the correction for the cell's size, mostly for the ions' polarisation beyond it. The motion and its forces are only those within the cell. By the forces that set off that motion, the phonons' mean energy is 18 meV, and so the Huang–Rhys factor is 24. That makes the band 0.21 eV wide at half its height in the cold, and 0.36 eV at 300 K. The two states' parabolas cross 0.10 eV up, which is the classical barrier to capture without light. Any error in HSE06's gap passes into these energies. Stiff modes rule the phonons' mean energy, so the Huang–Rhys factor is a lower bound. In our tests in GaN, this method's emission peaks were 0.15 to 0.9 eV too low.", "That near the valence-band top, and at so high a charge, (+2/+1) may not lie in the gap at all, given the error of the correction for the cell's size.", "The level (+2/+1) lies inside r²SCAN's own valence band, and would leave the gap if it moved with that edge to HSE06's. The level (+1/0) lies inside r²SCAN's own valence band, and would leave the gap if it moved with that edge to HSE06's. The charge +1 is stable by only 0.07 eV, which is within this method's error, so it may not be stable at all. Only the nearest neighbours are listed, so longer bonds may be left out.", "Another form of this crystal is 3 meV per atom lower, so this one may be unstable to a distortion that this supercell can't hold."]}, "run_times": {"this_property": ["Our DFT code, r²SCAN single point, 2 runs (16 atoms): 31 s (36 k-points) and 46 s (96 k-points) on 4 vCPUs (AMD EPYC).", "Our DFT code, r²SCAN single point with band energies (16 atoms, 72 k-points, bands at 93 k-points): 37 s on 16 vCPUs (AMD EPYC).", "Our DFT code, r²SCAN single point with band energies, 2 runs (16 atoms, bands at 4 k-points): 30 s (54 k-points) and 61 s (72 k-points) on 4 vCPUs (AMD EPYC).", "Our DFT code, HSE06 single point (16 atoms, 54 k-points): 2.6 min on 32 vCPUs (AMD EPYC).", "Our DFT code, r²SCAN DFPT Γ-point phonons, permittivity and Born charges with their ground state (16 atoms, 96 k-points, further k-points of its own for the field's response): 5.2 min on 16 vCPUs (AMD EPYC).", "pydefect, finite-size charge corrections, 26 runs: 2 to 3 s each on 4 vCPUs, summing to 53 s.", "Its runs, timed or not, include those on the perfect crystal, and any on an element, but not those behind its hull of competing phases."]}}